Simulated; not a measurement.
{"formula": "In3AlN4", "space_group": "Cm", "property": "point defect", "of": {"defect": "Al vacancy"}, "method": {"name": "HSE06 supercell at one k-point, with the atoms held where r²SCAN left them after a search in PBEsol, and corrected for its size", "program": "VASP 6.6.1, with our DFT code for the band gap and the permittivities, and pydefect 0.10.1 for the correction", "known_error": "This sort of defect wasn't checked systematically, but donors' levels deeper than 0.1 eV were 0.3 eV from measured ones on average, and anion vacancies' 0.5 eV."}, "notes": ["Charges from +3 to −3 were calculated, in a supercell of 72 atoms whose images lie 10.3 Å apart. There, at one mean-value k-point, away from Γ, VASP relaxed 52 defect structures with PBEsol, and then, with r²SCAN, the best at each charge that the defect held. A relaxation stops, often at its first step in the second functional, once it is predicted to gain under 4 meV more in the first or 8 meV in the second, and that gain is counted. One that runs out of steps may have up to 50 meV left. The size correction (after Kumagai and Oba) uses a static permittivity of 11.2 to 12.2 by axis.", "VASP then ran HSE06 on six of the defect's structures and on the perfect cell, with the atoms held. Those are the states that were stable in r²SCAN or might become so, and the hybrid hasn't tested any other charge. The valence-band top is the perfect cell's highest level, moved by r²SCAN's step from its k-point to the true top, and the gap of 1.4 eV is HSE06's by our DFT code.", "At a charge of −1 or above, the vacancy's holes can bond the anions around it in many ways. So further starting structures brought those anions together, or moved one towards the empty site. The most promising new structures, if any, were also relaxed in r²SCAN, and count where it finds them clearly lower. A still lower one isn't ruled out.", "Only the nearest neighbours are listed, so longer bonds may be left out.", "A shallow level's depth isn't the hybrid's own, since the model takes its mass and permittivity from the study in r²SCAN."], "caution": "Some of these results are doubtful; see the notes after them.", "values": {"host_band_gap_eV": 1.41, "stable_charges": [3, 1, 0], "transition_levels": [{"charges": "+3/+1", "above_valence_band_eV": 0.57, "below_conduction_band_eV": 0.84}, {"charges": "+1/0", "above_valence_band_eV": 1.4, "below_conduction_band_eV": 0.01, "kind": "shallow donor"}]}, "structure": {"cell": {"a": 12.596, "b": 3.421, "c": 5.952, "beta": 117.86}, "sites": [["In", "2a", 0, 0, 0], ["In", "2a", 0.2424, 0, 0.9055], ["In", "2a", 0.4867, 0, 0.4897], ["Al", "2a", 0.7442, 0, 0.4169], ["N", "2a", 0.1964, 0, 0.2227], ["N", "2a", 0.4326, 0, 0.0973], ["N", "2a", 0.6818, 0, 0.6555], ["N", "2a", 0.9157, 0, 0.5901]], "relaxed_in": "r²SCAN", "starting_structure": "an ordered model of a disordered alloy, made by putting other elements into a structure from the Materials Project or the Crystallography Open Database and relaxing it with the learned potential PET-OMat"}, "ground_state": {"method": "r²SCAN", "program": "our DFT code", "energy_above_hull_meV_per_atom": 69, "magnetic_order": "none"}, "notes_on_the_results": {"notes": ["A hybrid can put a charge's structures and spins in another order than r²SCAN does, and tends to favour bonds between anions. So any other one that r²SCAN had relaxed was to be repeated too, if by r²SCAN's differences of energy it would come within 0.2 eV of being stable in HSE06, within 0.5 eV at a charge that HSE06 hadn't yet run, or within 0.8 eV where it has more such bonds than r²SCAN's choice. That added four runs, at a charge of +3, +1 and −1, but none of them changes the stable states.", "As the Fermi level rises through the gap, the defect's charge goes from +3 to +1, then 0. (+3/+1) lies 0.57 eV above the valence-band top and 0.84 eV below the conduction-band bottom. It takes more than one electron at once (negative U), and there the charge +2 lies 0.24 eV higher. (+1/0) is shallow: no deeper state of its electron was found, and a hydrogen-like model with a calculated band mass of 0.13 free-electron masses binds it by roughly 0.013 eV. No negative state was found to be stable in the gap (though the crossing (+1/−1) lies only 0.04 eV inside the conduction band).", "At a charge of +1, one N atom nearby moves 2.1 Å, into the empty site, and then has 2 N at 1.29 to 1.45 Å, while one other N atom moves 2.0 Å towards the site, and 4 atoms have between them formed 3 N–N bonds of 1.29 to 1.45 Å. At a charge of +3, one N atom nearby moves 2.6 Å, into the empty site, and then has 2 N at 1.19 Å.", "At a charge of +2, HSE06 leaves a force of 1.6 eV/Å, net of any in the perfect cell, on an atom of a localised state that misses being stable by 0.24 eV, so that state might gain up to some tenths of an eV by relaxing.", "The remaining notes are on the crystal's structure and ground state.", "At its size, the gap in r²SCAN is typically 20 to 40% too narrow, by our tests, and can be under half the real one."]}, "run_times": {"this_property": ["Our DFT code, r²SCAN single point (8 atoms, 80 k-points): 5 s on 4 vCPUs (AMD EPYC).", "Our DFT code, HSE06 single point (8 atoms, 135 k-points): 39 s on 16 vCPUs (AMD EPYC).", "Our DFT code, r²SCAN single point with band energies (8 atoms, 225 k-points, bands at 4 k-points): 9 s on 4 vCPUs (AMD EPYC).", "Our DFT code, r²SCAN DFPT Γ-point phonons, permittivity and Born charges with their ground state (8 atoms, 384 k-points, further k-points of its own for the field's response): 61 s on 16 vCPUs (AMD EPYC).", "pydefect, finite-size charge corrections, 73 runs: 2 to 4 s each on 4 vCPUs, summing to 2.6 min.", "Its runs, timed or not, include those on the perfect crystal, and the semilocal search for the defect's structures."]}}